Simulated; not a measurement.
{"title": "Mn dissolved in HfB₂", "series": ["Guests in HfB₂, between the sites", "Guests in HfB₂, on the B site", "Guests in HfB₂, on the Hf site", "Mn in conducting borides, oxides and phosphides, between the sites", "Mn in conducting borides, oxides and phosphides, on a metal's site", "Mn in conducting borides, oxides and phosphides, on a non-metal's site"], "method": "Plane-wave PAW DFT in our DFT code, in a neutral periodic cell of the ideal crystal, of fixed size, at 0 K, with no zero-point energy or spin–orbit coupling. The learned potential PET-OMat-S 1.0 proposed starting structures, and gives none of the values. r²SCAN relaxed them with quicker settings: a 2×2×2 k-mesh, a smearing of 0.2 eV, coarser grids, larger cores for a host's late metals, and plane waves that fade out around 390 eV. r²SCAN's energies are single points at those structures, on a 5×5×5 mesh (interpolated from a coarser one) with that cutoff at 510 eV and a search for lower electronic and magnetic states, and are extrapolated from a smearing of 0.1 eV to none. PBEsol, RPBE and optB86b-vdW gave single points on the coarse mesh, with spin only where r²SCAN has moments and with those structures stretched to each one's own lattice, and take r²SCAN's correction for the mesh.", "definitions": "A solution energy is that of putting one guest atom in the crystal, and is positive where that costs energy. The guest comes from face-centred cubic Mn (not the measured α phase), begun antiferromagnetic, whose atoms' moments, in μB, are 3.7 in r²SCAN, 0.8 in PBEsol, 2.1 in RPBE and 1.3 in optB86b-vdW. A removed host atom goes to a reservoir at either of two limits. Each is where the host meets that pure element (hexagonal close-packed Hf; α-rhombohedral B) or, if that comes first, where the other element's vacancies cost nothing. Each method has its own limits, which are named as in r²SCAN. These are outer bounds, which ignore antisites, the host's other compounds and any that the guest would form. A relaxation volume is by how much the defect would swell the crystal at a fixed shape (which the bulk modulus also assumes), from the cell's pressure. The strain energy is roughly what that swelling would take off the solution energy, and hasn't been taken off. A route's highest saddle includes the making of any vacancy, and so is its activation energy in equilibrium, along its easiest direction. Routes and sites that aren't listed aren't compared, and may be lower.", "known_errors": "These solution energies haven't been checked against measurements. Interstitials' barriers in compounds haven't been checked against measurements. In compounds, activation energies were on average 51% off the measured ones, and 9 of 10 were too high. That misses our mark for the values. In tests, a final mesh 1.6 times as dense moved 9 solution energies by 0.03 eV on average (0.9% of their size, and 0.06 eV at most). Cells of twice the size moved 15 solution energies by 0.05 eV on average (1.4% of their size, and 0.19 eV at most). VASP in our DFT code's place moved 9 solution energies by 0.01 eV on average (0.3% of their size, and 0.03 eV at most).", "doubts": ["Some of these results are doubtful; see the notes after them."], "host": {"name": "HfB₂", "structure": "AlB₂ type", "space_group": "P6/mmm (191)", "r²SCAN lattice constants, Å": [3.137, 3.137, 3.479], "r²SCAN bulk modulus, GPa": 258, "supercell": "192 sites, at least 12.55 Å from their images", "formation energy, eV per atom": {"r²SCAN": -1.07, "PBEsol": -1.08, "RPBE": -0.98, "optB86b-vdW": -1.04}, "r²SCAN mean Bader charges, e": {"Hf": 1.7, "B": -0.85}, "r²SCAN chemical potentials, in eV from the pure elements'": {"Hf-rich": {"Hf": 0.0, "B": -1.6}, "B-rich": {"Hf": -3.21, "B": 0.0}}}, "sites": {"on the Hf site": {"solution energy, eV": {"against pure Hf": {"r²SCAN": 2.91, "PBEsol": 3.53, "RPBE": 2.97, "optB86b-vdW": 3.33}, "Hf-rich": {"r²SCAN": 2.91, "PBEsol": 3.53, "RPBE": 2.97, "optB86b-vdW": 3.33}, "B-rich": {"r²SCAN": -0.3, "PBEsol": 0.29, "RPBE": 0.04, "optB86b-vdW": 0.2}}, "agreement": "r²SCAN, PBEsol, RPBE and optB86b-vdW put its value against pure Hf from 2.91 to 3.53 eV, a spread of 21% of r²SCAN's value.", "in r²SCAN": {"guest's nearest atoms' distances, Å": {"B": [2.49, 2.49, 2.49, 2.49, 2.49, 2.5, 2.5, 2.5, 2.5, 2.5, 2.5, 2.5], "Hf": [3.12, 3.12, 3.12, 3.12, 3.12, 3.12]}, "guest's Bader charge, e": 1.02, "guest's Bader volume, Å³": 9.8, "guest's moment, μB": 3.69, "relaxation volume, Å³": -2.3, "those distances in the perfect crystal, Å": {"B": [2.51, 2.51, 2.51, 2.51, 2.51, 2.51, 2.51, 2.51, 2.51, 2.51, 2.51, 2.51], "Hf": [3.14, 3.14, 3.14, 3.14, 3.14, 3.14]}, "guest's distance from the site, Å": 0.0, "largest move of a host atom, Å": 0.02, "strain energy of the fixed cell, eV": 0.0, "atoms around the guest (x y z from it, Å)": "B 0.00 -1.80 -1.73; B -1.55 0.90 -1.73; B -1.56 -0.90 -1.73; B 0.00 1.80 -1.73; B 1.56 -0.90 -1.73; B 1.56 0.90 -1.73; B -1.56 0.90 1.73; B 0.00 -1.80 1.73; B -1.56 -0.90 1.74; B 0.00 1.80 1.73; B 1.56 -0.90 1.73; B 1.56 0.90 1.73; Hf -1.56 -2.70 0.00; Hf -3.12 0.00 0.00; Hf 1.56 -2.70 0.00; Hf -1.56 2.70 0.00; Hf 1.56 2.70 0.00; Hf 3.12 0.00 0.00; Hf 0.00 0.00 -3.49; Hf 0.00 0.00 3.50"}}, "on the B site": {"solution energy, eV": {"against pure B": {"r²SCAN": 5.13, "PBEsol": 5.14, "RPBE": 4.82, "optB86b-vdW": 4.98}, "Hf-rich": {"r²SCAN": 3.52, "PBEsol": 3.53, "RPBE": 3.35, "optB86b-vdW": 3.41}, "B-rich": {"r²SCAN": 5.13, "PBEsol": 5.14, "RPBE": 4.82, "optB86b-vdW": 4.98}}, "agreement": "r²SCAN, PBEsol, RPBE and optB86b-vdW put its value against pure B from 4.82 to 5.14 eV, a spread of 6% of r²SCAN's value.", "in r²SCAN": {"guest's nearest atoms' distances, Å": {"B": [1.97, 1.98, 1.98]}, "guest's Bader charge, e": -0.35, "guest's Bader volume, Å³": 11.3, "guest's moment, μB": 2.7, "relaxation volume, Å³": 12.5, "those distances in the perfect crystal, Å": {"B": [1.81, 1.81, 1.81]}, "guest's distance from the site, Å": 0.01, "largest move of a host atom, Å": 0.16, "strain energy of the fixed cell, eV": 0.07, "atoms around the guest (x y z from it, Å)": "B -1.70 -0.98 0.00; B 1.72 -0.98 0.00; B 0.01 1.98 0.00; Hf 0.01 -1.85 1.78; Hf -1.60 0.93 1.77; Hf 0.01 -1.85 -1.78; Hf 1.61 0.93 1.77; Hf -1.60 0.93 -1.78; Hf 1.61 0.93 -1.77; B -1.60 -2.74 0.00; B -3.17 -0.01 0.00; B 1.61 -2.74 0.00; B -1.57 2.77 0.00; B 3.19 -0.01 0.00; B 1.58 2.77 0.00; B 0.01 0.00 3.48; B 0.01 0.01 -3.48"}}, "added, as an interstitial": {"solution energy, eV": {"r²SCAN": 8.71, "PBEsol": 8.67, "RPBE": 8.12, "optB86b-vdW": 8.37}, "agreement": "r²SCAN, PBEsol, RPBE and optB86b-vdW put it from 8.12 to 8.71 eV, a spread of 7% of r²SCAN's value.", "in r²SCAN": {"form": "The guest is on a site of B, 0.16 Å from its centre. Empty or shared site: B (1.7 Å from the guest). An atom of B (1.9 Å from the guest) lies off the sites, 1.47 Å from an atom of B. An atom of B (1.9 Å from the guest) lies off the sites, 1.47 Å from an atom of B.", "guest's nearest atoms' distances, Å": {"B": [1.9, 1.9, 2.02, 2.02]}, "guest's moment, μB": 1.79, "relaxation volume, Å³": 24.2, "atoms around the guest (x y z from it, Å)": "B 0.74 -1.75 0.00; B -0.74 -1.75 0.00; B -1.68 1.12 0.00; B 1.68 1.12 0.00; Hf -1.68 -0.73 1.82; Hf -1.68 -0.73 -1.82; Hf 1.68 -0.73 -1.82; Hf 1.68 -0.73 1.82; Hf 0.00 1.97 -1.75; Hf 0.00 1.97 1.75; B -3.21 0.17 0.00; B 3.21 0.17 0.00; B 1.60 2.88 0.00; B -1.60 2.88 0.00; B -1.90 -2.72 0.00; B 1.91 -2.72 0.00; B 0.00 0.16 -3.48; B 0.00 0.16 3.48", "strain energy of the fixed cell, eV": 0.25}}}, "compared": {"Hf-rich": {"lowest of these sites": {"r²SCAN": "Hf site", "PBEsol": "B site", "RPBE": "Hf site", "optB86b-vdW": "Hf site"}, "each route's highest saddle over the guest on its lowest site, eV": {"as an interstitial": {"r²SCAN": 7.69, "PBEsol": 6.47, "RPBE": 7.0, "optB86b-vdW": 6.54}, "by Hf vacancies": {"r²SCAN": 10.2, "PBEsol": 10.55, "RPBE": 9.49, "optB86b-vdW": 10.01}}, "lowest of these routes": {"r²SCAN": "as an interstitial", "PBEsol": "as an interstitial", "RPBE": "as an interstitial", "optB86b-vdW": "as an interstitial"}}, "B-rich": {"lowest of these sites": {"r²SCAN": "Hf site", "PBEsol": "Hf site", "RPBE": "Hf site", "optB86b-vdW": "Hf site"}, "each route's highest saddle over the guest on its lowest site, eV": {"as an interstitial": {"r²SCAN": 10.9, "PBEsol": 9.71, "RPBE": 9.93, "optB86b-vdW": 9.67}, "by Hf vacancies": {"r²SCAN": 6.99, "PBEsol": 7.31, "RPBE": 6.55, "optB86b-vdW": 6.89}}, "lowest of these routes": {"r²SCAN": "by Hf vacancies", "PBEsol": "by Hf vacancies", "RPBE": "by Hf vacancies", "optB86b-vdW": "by Hf vacancies"}}}, "notes_on_the_results": {"doubts": ["In r²SCAN the guest and a vacancy on the Hf sites still repel by 0.32 eV when 5.43 Å apart. If that comes from the cell's size, that site's solution, binding and activation energies are off by up to as much.", "The route as an interstitial has doubts, which its own record lists.", "The route by Hf vacancies has doubts, which its own record lists."]}, "run_times": ["r²SCAN relaxation of the perfect supercell, in our DFT code (192 atoms): 156 s on 16 vCPUs (AMD EPYC).", "r²SCAN single points at the full cutoff, on the fine mesh with a search for lower electronic states, and on the coarse mesh, in our DFT code (192 atoms): 984 s on 32 vCPUs (AMD EPYC).", "single points in PBEsol, RPBE, optB86b-vdW, in our DFT code (192 atoms): 510 s on 8 vCPUs (AMD EPYC).", "relaxations of a reference crystal or molecule in each functional, in our DFT code, 8 runs (2 to 36 atoms): 10 to 60 s each on 8 vCPUs (AMD EPYC, Intel Xeon).", "a search for single sites' forms with the learned potential PET-OMat-S 1.0, which only proposes structures, 2 runs (192 atoms): 132 to 147 s each on 4 vCPUs (AMD EPYC, Intel Xeon).", "r²SCAN relaxations of one site, in our DFT code, 2 runs (192 atoms): 793 to 985 s each on 8 vCPUs (AMD EPYC 9755).", "r²SCAN single points at the full cutoff, on the fine mesh with a search for lower electronic states, and on the coarse mesh, in our DFT code, 6 runs (192 to 193 atoms): 45 to 85 s each on one H100.", "single points in PBEsol, RPBE, optB86b-vdW, in our DFT code, 3 runs (192 to 193 atoms): 40 to 192 s each on one H100.", "a search for forms and paths with the learned potential PET-OMat-S 1.0, which only proposes structures (193 atoms): 1,466 s on 8 vCPUs (Intel Xeon).", "a stretch of the search for the lowest path, which is many r²SCAN relaxations and elastic bands, in our DFT code (193 atoms): 1,313 s on one H100."]}